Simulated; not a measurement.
{"formula": "GdCo3", "space_group": "R-3m", "property": "plasma frequency and Fermi velocity", "method": {"name": "r²SCAN", "program": "The DFT code and BoltzTraP2 26.3.1", "known_error": "In our tests on 28 metals, its plasma frequencies missed the measured ones by 13% in the median and were mostly too high, most of all in the magnets Fe and FeSn, at 1.7 and 2.6 times the measured."}, "notes": ["BoltzTraP2 interpolated the bands from 826 irreducible k-points. The sums over the Fermi surface are at 300 K, without spin–orbit coupling. The plasma frequency is Drude's, unscreened. All electrons are taken to have one mean free path λ, which isn't calculated. Correlations that make electrons heavier are left out.", "These are the figures of the magnetic order that is given, and can change much with that order.", "The remaining notes are on the crystal's structure and ground state.", "r²SCAN can give a metal moments that are too large, or that the real one lacks, and can choose the wrong order."], "caution": "The crystal's structure or ground state is in some doubt; see the notes after the results.", "structure": {"cell": {"a": 5.06, "c": 24.136}, "sites": [["Gd", "3a", 0, 0, 0], ["Gd", "6c", 0, 0, 0.1419], ["Co", "3b", 0, 0, 0.5], ["Co", "6c", 0, 0, 0.3271], ["Co", "18h", 0.1745, 0.8255, 0.2534]], "relaxed_in": "r²SCAN", "starting_structure": "a calculated one from the Open Quantum Materials Database"}, "values": {"plasma_frequency_eV": 2.77, "rms_fermi_velocity_1e5_m_per_s": 2.41, "resistivity_times_mean_free_path_1e-16_ohm_m2": 19.7, "lowest_plasma_frequency_eV": 2.5, "highest_plasma_frequency_eV": 2.9, "resistivity_times_mean_free_path_along_best_axis_1e-16_ohm_m2": 18.0, "resistivity_times_mean_free_path_along_worst_axis_1e-16_ohm_m2": 24.6, "spin_polarisation_of_current_percent": -51}, "ground_state": {"method": "r²SCAN", "program": "dft", "energy_above_hull_meV_per_atom": 0, "magnetic_order": "ferrimagnetic"}, "notes_on_the_results": {"notes": ["The plasma frequency is 2.90 eV in the ab plane and 2.50 along c, with a root mean square of 2.77.", "The resistivity times λ is 18.0 × 10⁻¹⁶ Ω m² in the ab plane and 24.6 along c, with a harmonic mean of 19.7.", "The mean plasma frequency is 1.37 eV for the majority spin and 2.41 eV for the minority spin, which add in squares. In these sums the two spins have 0.57 and 0.19 states per eV and atom, with root-mean-square velocities of 1.37 and 4.19 × 10⁵ m/s. With one relaxation time, the current's spin polarisation is 51%, in favour of the minority spin.", "The remaining notes are on the crystal's structure and ground state.", "Learned potentials relaxed some other structures of this formula and put them higher, and DFT didn't calculate them, so one may still be lower."]}, "run_times": {"this_property": ["r²SCAN single point with band energies, 10 runs (12 atoms, 500 k-points, spin-polarised): from 22 s (bands at 58 k-points) to 63 s (bands at 276 k-points) on 16 vCPUs (AMD EPYC), summing to 6.7 min.", "BoltzTraP2, band interpolation and Boltzmann transport, 4 runs (12 atoms): from 7 s (20 bands, 58 irreducible k-points) to 11 s (21 bands, 826 irreducible k-points) on 4 vCPUs (AMD EPYC), summing to 32 s.", "Together these used 1.8 vCPU-hours."]}}